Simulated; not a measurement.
{"formula": "Ag4Zn", "space_group": "R-3m", "property": "Bader charges", "method": {"name": "r²SCAN, with Bader's analysis of the density", "program": "our DFT code", "known_error": "In our tests on over 100 crystals, our DFT code's and VASP's mean charges of an element differed by 0.01 e in the median, and by about 0.3 e at most, in perchlorates, where our DFT code's match a calculation with all the electrons."}, "notes": ["Sites are numbered by element in the order of the structure's list, and are given only where an element's atoms differ by 0.05 e or more.", "A Bader charge is not an oxidation state: in a salt it's usually smaller, and in an alloy it also counts how the atoms share the space.", "Our own script averages the atoms' charges, and gives any maximum of the density on a bond between two like atoms of a non-metal or metalloid to those atoms.", "Electrons between the atoms, as in an electride, count as an atom's unless the density has a maximum there."], "structure": {"cell": {"a": 2.89, "c": 34.607}, "sites": [["Ag", "6c", 0, 0, 0.2011], ["Ag", "6c", 0, 0, 0.3965], ["Zn", "3a", 0, 0, 0]], "relaxed_in": "r²SCAN", "starting_structure": "a calculated one from the Alexandria database"}, "values": {"mean_charges_e": {"Ag": -0.05, "Zn": 0.22}, "charges_of_unlike_sites_e": {"Ag1": -0.01, "Ag2": -0.1}, "mean_basin_volumes_Å3": {"Ag": 17.3, "Zn": 14.2}}, "ground_state": {"method": "r²SCAN", "program": "our DFT code", "energy_above_hull_meV_per_atom": 19, "magnetic_order": "none"}, "run_times": {"this_property": ["Our DFT code, r²SCAN single point with Bader charges (5 atoms, 1,323 k-points): 19 s on 4 vCPUs (Intel Xeon)."]}}